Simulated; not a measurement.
{"formula": "Mn3Pt12In", "space_group": "P4/mmm", "property": "plasma frequency and Fermi velocity", "method": {"name": "r²SCAN", "program": "The DFT code and BoltzTraP2 26.3.1", "known_error": "In our tests on 28 metals, its plasma frequencies missed the measured ones by 13% in the median and were mostly too high, most of all in the magnets Fe and FeSn, at 1.7 and 2.6 times the measured."}, "notes": ["BoltzTraP2 interpolated the bands from 546 irreducible k-points. The sums over the Fermi surface are at 300 K, without spin–orbit coupling. The plasma frequency is Drude's, unscreened. All electrons are taken to have one mean free path λ, which isn't calculated. Correlations that make electrons heavier are left out.", "These are the figures of the magnetic order that is given, and can change much with that order.", "The remaining notes are on the crystal's structure and ground state.", "r²SCAN can give a metal moments that are too large, or that the real one lacks, and can choose the wrong order."], "structure": {"cell": {"a": 3.936, "c": 15.751}, "sites": [["Mn", "1a", 0, 0, 0], ["Mn", "2g", 0, 0, 0.2467], ["Pt", "1c", 0.5, 0.5, 0], ["Pt", "1d", 0.5, 0.5, 0.5], ["Pt", "2h", 0.5, 0.5, 0.2463], ["Pt", "4i", 0, 0.5, 0.1231], ["Pt", "4i", 0, 0.5, 0.3687], ["In", "1b", 0, 0, 0.5]], "relaxed_in": "r²SCAN", "starting_structure": "a calculated one from the Alexandria database"}, "values": {"plasma_frequency_eV": 4.26, "rms_fermi_velocity_1e5_m_per_s": 3.74, "resistivity_times_mean_free_path_1e-16_ohm_m2": 11.3, "lowest_plasma_frequency_eV": 3.71, "highest_plasma_frequency_eV": 4.51, "resistivity_times_mean_free_path_along_best_axis_1e-16_ohm_m2": 10.4, "resistivity_times_mean_free_path_along_worst_axis_1e-16_ohm_m2": 13.9, "spin_polarisation_of_current_percent": 11}, "ground_state": {"method": "r²SCAN", "program": "dft", "energy_above_hull_meV_per_atom": 3, "magnetic_order": "ferromagnetic"}, "notes_on_the_results": {"notes": ["The plasma frequency is 4.51 eV in the ab plane and 3.71 along c, with a root mean square of 4.26.", "The resistivity times λ is 10.4 × 10⁻¹⁶ Ω m² in the ab plane and 13.9 along c, with a harmonic mean of 11.3.", "The mean plasma frequency is 3.18 eV for the majority spin and 2.83 eV for the minority spin, which add in squares. In these sums the two spins have 0.44 and 0.32 states per eV and atom, with root-mean-square velocities of 3.66 and 3.85 × 10⁵ m/s. With one relaxation time, the current's spin polarisation is 11%, in favour of the majority spin."]}, "run_times": {"this_property": ["r²SCAN single point with band energies, 12 runs (16 atoms, 1,152 k-points, spin-polarised): from 69 s (bands at 44 k-points) to 3.5 min (bands at 160 k-points) on 16 vCPUs (Intel Xeon), summing to 29 min.", "BoltzTraP2, band interpolation and Boltzmann transport, 4 runs (16 atoms, 26 bands): from 7 s (44 irreducible k-points) to 9 s (546 irreducible k-points) on 4 vCPUs (AMD EPYC), summing to 34 s.", "Together these used 7.8 vCPU-hours."]}}